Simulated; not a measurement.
{"formula": "CaAg2GeS4", "space_group": "I-42m", "property": "spin–orbit splittings at the band edges", "method": {"name": "r²SCAN with spin–orbit coupling", "program": "dft", "known_error": "In our tests on 11 semiconductors with no atom heavier than tellurium, r²SCAN's split-off energies were typically 5% under the measured ones (in Carrier and Wei, arXiv:cond-mat/0403409), while its gaps are usually too narrow, and its spin splittings have had only one test against measurement (Sakano et al., arXiv:1205.3005)."}, "notes": ["The bands, and so the gap, were made self-consistent with spin–orbit coupling, with no atom moved.", "Coordinates of k are in the reciprocal axes of the conventional cell.", "The remaining notes are on the crystal's structure and ground state.", "r²SCAN puts Cu's and Ag's filled d levels too high, so such a compound's gap is typically 0.6 to 1.1 eV too narrow, and can close."], "structure": {"cell": {"a": 6.976, "c": 7.118}, "sites": [["Ag", "4d", 0, 0.5, 0.25], ["Ca", "2a", 0, 0, 0], ["Ge", "2b", 0, 0, 0.5], ["S", "8i", 0.1832, 0.1832, 0.3193]], "relaxed_in": "r²SCAN", "starting_structure": "a calculated one from the Open Quantum Materials Database"}, "values": {"r²SCAN_gap_without_the_coupling_eV": 0.45, "r²SCAN_gap_with_the_coupling_eV": 0.45, "valence_top_at": "zone-boundary point k = (0, 0, 1)", "conduction_bottom_at": "Γ", "valence_spin_splitting_meV": 0, "valence_spin_splitting_coefficient_α_eV_Å": "under 0.05", "conduction_spin_splitting_meV": 0, "conduction_spin_splitting_coefficient_α_eV_Å": "under 0.05"}, "ground_state": {"method": "r²SCAN", "program": "dft", "energy_above_hull_meV_per_atom": 37, "magnetic_order": "none"}, "notes_on_the_results": {"notes": ["Without the coupling, neither edge is a threefold level that lies clear of the other bands, so no split-off energy is given.", "Spins at the valence edge: the band's two branches lie within 1 meV of each other. Near the zone-boundary point k = (0, 0, 1) they have no splitting that is linear in k, or one with a coefficient under 0.05 eV Å. The fit gives about 0.014, which is too small to be resolved here.", "Spins at the conduction edge: the band's two branches lie within 1 meV of each other. Near Γ they have no splitting that is linear in k, or one with a coefficient under 0.05 eV Å. The fit gives about 0.024, which is too small to be resolved here."]}, "run_times": {"this_property": ["r²SCAN+SOC single point with band energies (8 atoms, 5×5×5 k-mesh, with a search for the band edges over many further k-points): 17 s on 16 vCPUs (AMD EPYC)."]}}